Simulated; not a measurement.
{"step": "Ir(CO)3* → Ir(CO)2* + CO*", "face": "Ir(211)", "about": "Part of a network of reactions for the thermal atomic layer deposition of Ir on itself. The slab was cut from the crystal at rev-vdW-DF2's lattice (a = 3.859 Å), and is 8.5 Å thick, with its lowest 50% of atoms held. It has (111) terraces three atoms wide, between (100) steps. In rev-vdW-DF2's tests of this slab with Cl, CO and an adatom, a finer k-mesh than the energies' moved an energy of adsorption by up to 0.008 eV (0.4%), a wider cell (where the site was the same) by 0.009 eV (0.5%), and more held layers by 0.02 eV (1.2%), where the percentages are of those energies' mean size.", "method": "Plane-wave PAW DFT in our DFT code. rev-vdW-DF2 made the structures and vibrations, from starts that learned potentials proposed, and r²SCAN+rVV10, optB88-vdW and RPBE are single points on those structures. optB88-vdW is close kin to rev-vdW-DF2, so their agreement shows little, and RPBE has no dispersion, so it binds large fragments too weakly. A star marks what is adsorbed. Each fragment is alone in its cell on a clean face, where a film that grows is crowded and rough. Energies are electronic, with no zero-point energy unless they say so. The slab is Ir72, with its lowest 36 atoms held, in a cell of 1.09 nm² by 25 Å, with a dipole correction. Its k-mesh is 2×2 shifted for structures and 3×3 shifted for energies, which are extrapolated from a Gaussian smearing of 0.2 eV. Each energy had a search for lower electronic states. rev-vdW-DF2's also tested for a magnet, and the other methods have spin only where it found one. Wavenumbers are with the slab held still, so by the reduced mass the stretch of a bond to one of its atoms is too low, by up to about half where that atom is much the lighter. Reactants and products are each at their lowest found, and apart, from runs that aren't among those timed here. Atoms count as bonded within 1.22 times the sum of their covalent radii plus 0.1 Å, and hollows of different stacking aren't told apart.", "search": "The learned potential PET-MAD began 18 scans and 40 guesses with the bonds half made, and refined the lowest, which it also tried at 24 other places. Another learned potential climbed from 32 copies of the lowest tops. DFT tried 2 of the lowest paths, and a lower one may exist. Moves between sites and conformers are taken to be faster than the step. One calculator jumped between all these structures, which is the likely cause of any warning on its trajectory's energy.", "known_errors": ["Against 15 barriers of small molecules on Ru, Rh, Ir and NiAl, derived from measurements (three are those of functionals that match molecular beams, one of them RPBE), the mean absolute error was 0.41 eV (46% of the mean size) in rev-vdW-DF2, 0.50 (55%) in r²SCAN+rVV10, 0.35 (39%) in optB88-vdW and 0.16 (18%) in RPBE. On average rev-vdW-DF2 put the 7 from the gas 0.56 eV (77%) too low, the 5 splittings on the surface 0.29 eV (31%) too low and the 3 recombinations 0.28 eV (22%) too high. In rev-vdW-DF2, 29 differences between them of over 0.2 eV (0.87 on average) were 58% off, and 86% had the right sign. So rev-vdW-DF2 missed our pass mark (0.2 eV and 25%, with differences under 50% off and 85% right in sign). RPBE met it. Trends between faces are barely tested. No measured case had a halogen, a precursor or a large ligand, or was on Mo or a silicide.", "In all 26 whole reactions that were checked against tabulated enthalpies (of metal halides, carbonyls and RuO₄), all four methods put the way from the gaseous precursor to the film too far uphill, by a mean 1.6 to 1.9 eV a molecule (47% to 57% of the mean size). Their spread doesn't show this error, and how it's shared among the steps is unknown.", "A random 162 steps were searched again on PET-MAD alone, about three times as hard and from another seed. In rev-vdW-DF2 its top was over 0.1 eV lower (about 14% of a typical barrier) in 24, and that much higher in 11. Only 10 of the lower ones were converged saddles that lead to the products, and those were at most 0.5 eV lower.", "As a test of the program alone, VASP made r²SCAN+rVV10 single points on the same structures for 1099 steps of smaller fragments without spin. Its barriers differed from our DFT code's by a mean 0.004 eV (0.6% of their mean size), and by at most 0.03."], "outcome": "The top is a saddle that was converged on DFT's forces, with a negative curvature along its mode. DFT relaxations from its two sides gave the structures before and after it. Those could stop at 0.05 eV/Å, so either may be a shelf and no true minimum.", "top_above_the_reactants_eV": {"rev-vdW-DF2": 0.08, "r²SCAN+rVV10": 0.09, "optB88-vdW": 0.07, "RPBE": 0.04, "range": "0.05 eV, of values near zero (0.02 eV without RPBE)"}, "reaction_energy_eV": {"rev-vdW-DF2": -0.67, "r²SCAN+rVV10": -0.73, "optB88-vdW": -0.7, "RPBE": -0.87, "range": "0.20 eV, 27% of their mean size (0.06 eV without RPBE)", "signs": "agree"}, "rates": {"about": "By transition-state theory, at kT/h over the highest in free energy of the top and the two sides, with no tunnelling, diffusion or count of equivalent paths. Where two fragments meet, a constant is per site, and is to be multiplied by both coverages. The adsorbate's atoms vibrate harmonically on a rigid slab, with imaginary modes and those under 50 cm⁻¹ raised to that, which understates the entropy of what is loosely bound.", "°C": [200, 300, 400], "forward": {"rev-vdW-DF2_zero_point_change_to_the_top_eV": -0.02, "rev-vdW-DF2_prefactor_over_the_top_at_300_°C_per_s": "6.8e+12", "log10_rate_constant_per_s": {"rev-vdW-DF2": [12.1, 12.3, 12.4], "r²SCAN+rVV10": [12.1, 12.3, 12.4], "optB88-vdW": [12.3, 12.4, 12.5], "RPBE": [12.5, 12.6, 12.7], "range": [0.4, 0.3, 0.3], "range_without_RPBE": [0.2, 0.1, 0.1]}}, "backward": {"rev-vdW-DF2_zero_point_change_to_the_top_eV": -0.02, "rev-vdW-DF2_prefactor_over_the_top_at_300_°C_per_s": "2.0e+12", "log10_rate_constant_per_s": {"rev-vdW-DF2": [4.5, 5.9, 6.9], "r²SCAN+rVV10": [3.8, 5.3, 6.4], "optB88-vdW": [4.4, 5.8, 6.8], "RPBE": [2.8, 4.4, 5.6], "range": [1.7, 1.5, 1.3], "range_without_RPBE": [0.7, 0.6, 0.5]}}}, "in_rev-vdW-DF2": {"apart": {"Ir(CO)3*": "Ir to 5 Ir; C to 1 Ir (×2)", "Ir(CO)2*": "Ir to 5 Ir; C to 1 Ir", "CO*": "C to 1 Ir"}, "along_the_path": {"before": {"eV_against_the_top_on_the_structures_mesh": -0.08, "parting_Ir1–C6_Å": 2.05, "bonded": "Ir to 5 Ir; C to 1 Ir (×2)"}, "top": {"eV_against_the_top_on_the_structures_mesh": 0.0, "parting_Ir1–C6_Å": 2.34, "bonded": "Ir to 5 Ir; C to 1 Ir (×2)"}, "after": {"eV_against_the_top_on_the_structures_mesh": -0.44, "parting_Ir1–C6_Å": 3.38, "bonded": "Ir to 5 Ir; C to 1 Ir (×2)"}}, "at_the_top": {"bonds_to_the_slab_Å": {"Ir1–Ir(s)": [2.73, 2.74, 2.74, 2.8, 2.81], "C4–Ir(s)": [2.07], "C6–Ir(s)": [1.93]}, "own_bonds_Å": {"Ir1–C2": 1.87, "C2–O3": 1.15, "Ir1–C4": 2.0, "C4–O5": 1.18, "Ir1–C6": 2.34, "C6–O7": 1.17}, "bader_charge_e": -0.25, "bader_charges_e": {"Ir1": 0.31, "C2": 0.97, "O3": -1.08, "C4": 0.81, "O5": -1.06, "C6": 0.86, "O7": -1.06}, "work_function_eV": {"clean": 5.53, "with_it": 6.09}, "d_band_centre_of_the_bonded_atoms_when_clean_eV": -2.1, "largest_move_of_a_slab_atom_Å": 0.13, "wavenumbers_cm-1": "182i 46 51 58 67 77 100 116 205 245 363 387 402 405 417 453 485 498 1789 1874 2005", "structure_Å": "Ir1 0.00 0.00 0.95; C2 0.98 0.70 2.38; O3 1.56 1.12 3.28; C4 -1.84 0.22 1.70; O5 -2.40 0.72 2.61; C6 0.20 -2.13 1.90; O7 0.50 -2.34 3.01; Ir(s) -1.04 0.89 -1.41; Ir(s) 1.11 -0.87 -1.40; Ir(s) 1.42 1.71 -0.65; Ir(s) -0.31 -2.66 0.11; Ir(s) -2.51 -0.87 0.07"}}, "run_times": ["a search for a fragment's poses with the learned potential PET-MAD (79 atoms): 750 s on 16 vCPUs (AMD EPYC).", "a search for a step's saddles with the learned potential PET-MAD (79 atoms): 939 s on 16 vCPUs (AMD EPYC).", "rev-vdW-DF2 search for a saddle and its ends in our DFT code, with the learned potential PET-MAD choosing the steps (79 atoms): 1,865 s on 16 vCPUs (Intel Xeon).", "rev-vdW-DF2 relaxation of a slab in our DFT code (72 atoms): 37 s on 16 vCPUs (AMD EPYC).", "rev-vdW-DF2 single point on a slab in our DFT code, with a search for lower electronic states, 3 runs (72 to 79 atoms): 23 to 374 s each on 16 vCPUs (AMD EPYC).", "r²SCAN+rVV10 single point on a slab in our DFT code, with a search for lower electronic states, 2 runs (72 to 79 atoms): 120 to 454 s each on 16 vCPUs (AMD EPYC, Intel Xeon).", "optB88-vdW single point on a slab in our DFT code, with a search for lower electronic states, 2 runs (72 to 79 atoms): 48 to 100 s each on 16 vCPUs (AMD EPYC).", "RPBE single point on a slab in our DFT code, with a search for lower electronic states, 2 runs (72 to 79 atoms): 37 to 55 s each on 16 vCPUs (AMD EPYC).", "searches for saddles and their ends with a learned potential, and not DFT (79 atoms): 38 s on one shared H100.", "rev-vdW-DF2 force constants of an adsorbate by finite differences in our DFT code, 2 runs (79 atoms): 615 to 668 s each on 16 vCPUs (AMD EPYC, Intel Xeon)."]}